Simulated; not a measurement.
{"material": "amorphous SiO₂/largely crystalline HfO₂ with an oxide layer of 50% Gd and 50% Ge", "family": "dipole layers between amorphous silica and largely crystalline hafnia", "design": {"dopant": "Ge", "codopant": "Gd", "share": 50}, "added_cations_1e14_per_cm2": {"Gd": 3.63, "Ge": 3.63}, "method": "Learned potentials made this structure. NEP89 quenched the two films, and PET-MAD relaxed them, and then, with every mass set to 25 u, melted the middle of the stack at 5000 K, held it at 3200 K for 4.5 ps, cooled it to 1400 K in 9 ps and then to 100 K, and relaxed it. r²SCAN in VASP at 420 eV (PAW, Γ point, dipole correction) then relaxed it for up to 12 steps, towards 0.12 eV/Å. Atoms tagged 0 stayed where the potentials put them, and those tagged 2 moved as one body. A threshold shift is the vacuum step of a blank, which is the same stack with a layer of HfO₂, less this stack's. The learned potential is poor for open 4f shells, so it melted Y in place of Gd, and only the DFT relaxation tells the two apart. There Gd is trivalent, with its 4f electrons held in the core, so their levels are left out of the gap. Our DFT code has no PAW file of Eu, Gd or Yb with 4f in the core, so VASP calculated these cells. The undoped ones are our DFT code's.", "check_against_measurements": "This method missed its check: for six elements, differences between mean shifts were 0.32 V off, where 0.25 was allowed and predicting no change gives 0.44. That supports a large change's direction, and not its size. The other quantities are unchecked. Measured with Gd alone, in other stacks: about −0.35 V from a cap of unknown dose, though +0.11 V without the gate's silicon overlayer (Caraveo-Frescas et al., Applied Physics Letters, 2012). No measured shift was compared for Ge.", "limits": "There is no silicon channel, gate metal or fixed charge, and the layer was put at the interface by hand. The potentials have no explicit long-range electrostatics. PET-MAD's energies favour large dipoles more than r²SCAN's do, so it probably exaggerates differences between layers. The slab's free faces can set its gap. The melt's height is fixed by an assumed volume for each oxide, which the added thickness mostly repeats.", "note": "This is one small glass. Its step scatters from glass to glass by 0.6 to 1.2 V, depending on the layer, so only the mean of many is a prediction. A state's shares are of its weight inside VASP's PAW spheres, and another division would give other shares.", "zero_of_the_shifts": "The blank only adds HfO₂ to HfO₂, which should shift nothing, yet its vacuum step lies 0.26 ± 0.05 V from that of the stack with no layer, for an unknown cause. So the zero of these shifts is unsure by about that much, and those from the blank were mostly more negative than the measured ones.", "threshold_shift_of_all_cells_V": {"mean": -0.28, "standard_error": 0.069, "cells": 125, "mean_from_the_stack_with_no_layer": -0.024}, "r2SCAN": {"vacuum_step_hafnia_less_silica_eV": -0.886, "slab_gap_eV": 4.001, "highest_filled_state_shares": {"Si": 0.0, "O": 0.92, "Hf": 0.08, "Ge": 0.0, "Gd": 0.0}, "lowest_empty_state_shares": {"Si": 0.02, "O": 0.3, "Hf": 0.41, "Ge": 0.17, "Gd": 0.11}, "threshold_shift_V": -0.587, "largest_force_left_eV_per_angstrom": 0.524, "dopants": {"Gd": {"effective_coordination_number": 5.37, "oxygen_bond_angstrom": 2.278, "share_of_its_oxygens_on_Si": 0.42, "share_of_its_oxygens_on_Hf": 0.53}, "Ge": {"effective_coordination_number": 4.23, "oxygen_bond_angstrom": 1.782, "share_of_its_oxygens_on_Si": 0.24, "share_of_its_oxygens_on_Hf": 0.65}}, "Si_O_Si_bridges": 42, "oxygens_on_one_Si": 12, "O_O_bonds": 0}, "structure_from_the_learned_potentials": {"cell_angstrom": [10.5, 10.5, 29.0], "elements": "Si Si O O O O O Si O O Si O O O Si O O O Si O O Si Si O O O O Si O O O O Si O Si O Si O Si O O O O O Si O Si Si Si O O Si Si O O O O O O Si O O O O O Si O Si Si O Si O O O O Hf O Hf Hf Hf O O O O O O Hf Hf Hf O O O Hf Hf Hf O O O O O Hf O O O O Hf Hf O O Hf O Hf O O O Hf Hf O O O Hf Hf O O Hf O Hf Hf O Hf O Hf O O O O O O O O O O O O O Ge O O Gd O Gd O Ge O Gd O O O Gd O Ge O Ge O O O", "tags": "0001110101000000110010010001101100011110110111111000000001011011000101102221221221121121121221121121222211112222121212121211112221221111111122221111111111111111111111", "positions_angstrom": [[7.484, 8.54, 6.175], [7.099, 0.85, 6.164], [1.597, 6.34, 5.833], [5.307, 6.54, 17.455], [4.86, 4.187, 11.751], [6.301, 8.279, 11.398], [4.735, 9.194, 8.842], [2.037, 9.519, 11.662], [6.748, 2.186, 5.297], [9.489, 3.641, 13.934], [2.865, 2.581, 6.3], [6.34, 3.605, 7.408], [8.898, 7.745, 6.222], [1.711, 3.65, 5.863], [1.023, 4.974, 6.474], [5.766, 0.5, 7.063], [2.33, 5.743, 13.153], [6.034, 5.143, 13.982], [5.43, 6.338, 5.939], [4.28, 2.982, 5.66], [8.406, 9.783, 11.43], [6.027, 9.98, 8.314], [9.657, 0.68, 7.994], [9.831, 4.786, 9.87], [5.428, 6.012, 7.554], [2.886, 7.628, 7.79], [1.308, 4.886, 8.076], [8.723, 2.888, 12.728], [1.353, 6.335, 10.587], [9.919, 5.189, 6.282], [6.657, 0.041, 9.686], [9.586, 7.583, 10.528], [6.574, 5.019, 8.19], [10.076, 2.051, 8.788], [5.82, 3.424, 5.867], [1.444, 3.2, 10.038], [6.804, 9.773, 11.132], [2.62, 0.185, 12.572], [2.448, 6.567, 11.784], [6.456, 7.503, 5.509], [5.454, 2.603, 13.634], [3.955, 6.46, 11.086], [7.07, 8.876, 7.723], [2.283, 8.086, 12.504], [5.961, 3.95, 12.886], [6.163, 5.106, 9.767], [4.669, 5.125, 10.458], [9.235, 7.812, 15.548], [9.646, 9.24, 10.556], [3.097, 2.569, 7.899], [2.08, 8.963, 5.704], [1.762, 10.338, 6.534], [2.645, 7.499, 6.185], [8.332, 1.097, 7.184], [2.472, 10.2, 7.978], [7.482, 9.965, 5.363], [10.321, 6.966, 8.233], [2.639, 9.005, 10.232], [4.007, 6.961, 5.496], [10.417, 6.36, 9.786], [9.205, 6.395, 16.37], [2.395, 1.121, 5.779], [9.576, 9.964, 9.086], [3.635, 4.526, 9.405], [0.201, 0.15, 6.863], [9.241, 6.435, 7.112], [7.943, 5.784, 7.803], [10.306, 3.175, 10.004], [3.154, 8.936, 8.712], [0.46, 9.719, 11.364], [2.358, 3.769, 8.828], [5.884, 4.93, 5.211], [5.662, 4.151, 21.773], [5.664, 7.652, 21.766], [8.19, 0.658, 21.967], [0.274, 7.698, 19.706], [8.187, 7.656, 21.964], [4.405, 0.651, 23.35], [5.532, 0.966, 16.822], [9.655, 4.154, 23.362], [2.935, 7.648, 21.957], [1.618, 3.136, 15.795], [9.005, 9.121, 16.564], [0.415, 0.664, 21.768], [9.676, 5.899, 19.278], [1.555, 5.971, 20.117], [4.407, 4.149, 23.355], [8.047, 2.597, 18.137], [2.698, 9.536, 18.064], [5.695, 2.403, 23.73], [9.612, 2.376, 19.499], [0.411, 4.152, 21.779], [9.656, 7.655, 23.351], [10.166, 2.955, 15.668], [3.061, 6.332, 18.348], [3.256, 2.397, 23.784], [3.903, 8.213, 19.113], [6.922, 2.748, 19.885], [0.447, 9.406, 23.713], [6.719, 2.629, 16.486], [1.824, 9.402, 22.246], [0.413, 7.65, 21.768], [2.939, 0.655, 21.959], [3.257, 9.399, 23.771], [0.393, 1.216, 14.658], [0.308, 0.741, 19.721], [0.464, 4.085, 19.566], [1.903, 4.389, 18.198], [8.506, 5.91, 23.783], [9.659, 0.656, 23.353], [5.666, 0.662, 21.771], [1.82, 2.402, 22.258], [2.218, 10.138, 15.796], [5.695, 9.403, 23.717], [4.465, 3.86, 18.076], [7.072, 5.904, 22.255], [0.197, 10.328, 16.048], [8.187, 4.155, 21.976], [9.568, 4.023, 17.447], [3.257, 5.904, 23.781], [5.733, 7.484, 19.644], [7.074, 9.406, 22.254], [1.54, 2.38, 20.112], [5.638, 0.301, 14.924], [7.836, 9.376, 18.341], [7.173, 4.635, 17.959], [4.404, 7.649, 23.345], [1.819, 5.899, 22.258], [8.508, 9.405, 23.782], [5.688, 4.316, 19.66], [0.446, 5.906, 23.729], [7.071, 2.406, 22.26], [4.002, 0.461, 17.962], [6.005, 9.252, 17.051], [6.783, 9.173, 20.051], [1.595, 9.462, 20.066], [6.855, 5.857, 20.213], [1.386, 7.636, 18.104], [9.402, 1.467, 16.755], [3.259, 5.37, 16.272], [8.508, 2.404, 23.789], [5.695, 5.903, 23.722], [0.447, 2.401, 23.732], [2.936, 4.151, 21.973], [9.559, 9.439, 19.432], [2.936, 3.683, 16.884], [0.278, 8.233, 15.117], [0.984, 0.249, 17.897], [2.376, 7.263, 14.731], [7.156, 0.741, 18.09], [6.45, 7.273, 13.248], [4.308, 5.853, 19.854], [6.392, 1.109, 13.589], [7.624, 7.358, 18.31], [2.627, 1.285, 14.46], [4.855, 7.672, 14.688], [7.433, 3.76, 12.227], [9.64, 2.637, 11.395], [5.613, 4.478, 16.192], [3.31, 8.008, 16.711], [5.064, 7.946, 16.404], [4.04, 2.518, 15.997], [8.542, 5.819, 17.912], [5.992, 0.222, 12.177], [8.129, 7.772, 14.399], [8.092, 1.533, 13.444]]}, "structure_after_r2SCAN": {"cell_angstrom": [10.5, 10.5, 29.0], "elements": "Si Si O O O O O Si O O Si O O O Si O O O Si O O Si Si O O O O Si O O O O Si O Si O Si O Si O O O O O Si O Si Si Si O O Si Si O O O O O O Si O O O O O Si O Si Si O Si O O O O Hf O Hf Hf Hf O O O O O O Hf Hf Hf O O O Hf Hf Hf O O O O O Hf O O O O Hf Hf O O Hf O Hf O O O Hf Hf O O O Hf Hf O O Hf O Hf Hf O Hf O Hf O O O O O O O O O O O O O Ge O O Gd O Gd O Ge O Gd O O O Gd O Ge O Ge O O O", "tags": "0001110101000000110010010001101100011110110111111000000001011011000101102221221221121121121221121121222211112222121212121211112221221111111122221111111111111111111111", "positions_angstrom": [[7.484, 8.54, 6.175], [7.099, 0.85, 6.164], [1.597, 6.34, 5.833], [5.596, 6.016, 16.813], [4.954, 3.798, 11.55], [6.128, 8.451, 11.236], [4.735, 9.194, 8.842], [2.026, 9.356, 11.635], [6.748, 2.186, 5.297], [9.742, 3.425, 13.94], [2.865, 2.581, 6.3], [6.34, 3.605, 7.408], [8.898, 7.745, 6.222], [1.711, 3.65, 5.863], [1.023, 4.974, 6.474], [5.766, 0.5, 7.063], [2.196, 5.512, 13.036], [5.812, 5.075, 13.743], [5.43, 6.338, 5.939], [4.28, 2.982, 5.66], [8.4, 9.712, 11.405], [6.027, 9.98, 8.314], [9.657, 0.68, 7.994], [9.855, 4.752, 9.866], [5.428, 6.012, 7.554], [2.886, 7.628, 7.79], [1.308, 4.886, 8.076], [8.857, 2.805, 12.742], [1.441, 6.253, 10.455], [9.919, 5.189, 6.282], [6.7, 0.127, 9.616], [9.642, 7.534, 10.528], [6.574, 5.019, 8.19], [10.076, 2.051, 8.788], [5.82, 3.424, 5.867], [1.474, 3.174, 10.036], [6.809, 9.884, 11.076], [2.711, -0.044, 12.538], [2.441, 6.381, 11.736], [6.456, 7.503, 5.509], [5.678, 2.566, 13.749], [4.057, 6.247, 11.238], [7.07, 8.876, 7.723], [2.223, 7.893, 12.425], [6.026, 3.808, 12.765], [6.188, 5.079, 9.767], [4.702, 4.942, 10.443], [8.82, 7.288, 15.352], [9.651, 9.194, 10.538], [3.097, 2.569, 7.899], [2.08, 8.963, 5.704], [1.762, 10.338, 6.534], [2.645, 7.499, 6.185], [8.332, 1.097, 7.184], [2.472, 10.2, 7.978], [7.482, 9.965, 5.363], [10.321, 6.966, 8.233], [2.629, 8.897, 10.206], [4.007, 6.961, 5.496], [10.453, 6.315, 9.763], [8.771, 5.838, 16.134], [2.395, 1.121, 5.779], [9.589, 9.957, 9.083], [3.625, 4.555, 9.346], [0.201, 0.15, 6.863], [9.241, 6.435, 7.112], [7.943, 5.784, 7.803], [10.336, 3.147, 10.003], [3.154, 8.936, 8.712], [0.466, 9.651, 11.358], [2.351, 3.76, 8.814], [5.884, 4.93, 5.211], [5.534, 3.566, 21.491], [5.536, 7.066, 21.485], [8.061, 0.073, 21.685], [0.067, 7.159, 19.453], [8.058, 7.071, 21.682], [4.277, 0.066, 23.068], [5.413, 0.532, 16.664], [9.527, 3.569, 23.08], [2.807, 7.063, 21.676], [1.583, 2.3, 15.985], [8.688, 8.567, 16.416], [0.286, 0.079, 21.487], [9.529, 5.357, 19.005], [1.417, 5.471, 19.826], [4.278, 3.564, 23.074], [7.98, 2.052, 17.9], [2.5, 8.868, 17.776], [5.567, 1.818, 23.448], [9.501, 1.738, 19.277], [0.283, 3.566, 21.497], [9.527, 7.069, 23.069], [10.158, 2.327, 15.56], [2.764, 5.733, 18.14], [3.128, 1.812, 23.503], [3.756, 7.597, 18.871], [6.919, 2.183, 19.708], [0.319, 8.821, 23.431], [6.722, 2.106, 16.249], [1.695, 8.817, 21.964], [0.285, 7.065, 21.487], [2.811, 0.069, 21.678], [3.128, 8.814, 23.489], [0.319, 0.628, 14.541], [0.193, 0.15, 19.46], [0.288, 3.464, 19.259], [1.909, 3.743, 18.145], [8.377, 5.324, 23.502], [9.53, 0.07, 23.072], [5.538, 0.076, 21.489], [1.691, 1.816, 21.977], [1.89, 9.212, 15.54], [5.566, 8.817, 23.436], [4.495, 2.667, 18.003], [6.943, 5.319, 21.974], [-0.104, 9.695, 15.848], [8.058, 3.57, 21.694], [9.65, 3.347, 17.318], [3.128, 5.319, 23.5], [5.581, 6.914, 19.411], [6.946, 8.821, 21.972], [1.408, 1.772, 19.845], [5.802, -0.06, 14.779], [7.625, 8.94, 18.187], [7.092, 4.05, 17.765], [4.276, 7.064, 23.064], [1.691, 5.314, 21.976], [8.38, 8.82, 23.5], [5.61, 3.634, 19.434], [0.317, 5.321, 23.448], [6.943, 1.82, 21.979], [3.648, -0.127, 17.367], [5.812, 8.81, 16.902], [6.55, 8.649, 19.841], [1.457, 8.855, 19.786], [6.694, 5.277, 19.96], [1.117, 7.104, 17.787], [9.213, 0.839, 16.544], [3.338, 4.616, 16.377], [8.379, 1.819, 23.508], [5.567, 5.318, 23.44], [0.319, 1.816, 23.451], [2.807, 3.565, 21.691], [9.384, 8.908, 19.226], [3.005, 2.92, 16.911], [-0.16, 7.684, 14.877], [0.795, -0.408, 17.619], [2.013, 7.053, 14.635], [6.955, 0.283, 17.977], [6.033, 7.201, 12.959], [4.263, 5.183, 19.295], [6.526, 1.013, 13.643], [7.471, 6.924, 18.274], [2.569, 0.599, 14.572], [4.496, 7.667, 14.426], [7.573, 3.704, 12.272], [9.711, 2.559, 11.376], [5.517, 3.965, 15.83], [3.219, 7.253, 16.572], [4.965, 7.479, 16.111], [4.054, 1.978, 15.688], [8.243, 5.412, 17.776], [6.12, 0.466, 12.065], [7.704, 7.424, 14.228], [8.237, 1.459, 13.501]]}, "run_times": ["melt and quench of 2 cells with the learned potential PET-MAD, 64 runs (166 atoms): 2,104 to 4,694 s each on 4 vCPUs (AMD EPYC, Intel Xeon).", "r²SCAN relaxation in VASP, 128 runs (166 atoms): 551 to 18,823 s each on 16 vCPUs (AMD EPYC, Intel Xeon).", "HSE06 single point in VASP, 4 runs (166 atoms): 1,430 to 2,333 s each on 16 vCPUs (AMD EPYC, Intel Xeon)."]}